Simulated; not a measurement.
{"formula": "Rh2Pt3Cu", "space_group": "P4/mmm", "property": "orbital make-up of the electronic states", "method": {"name": "r²SCAN, with Löwdin's projections of the states", "program": "our DFT code", "known_error": "In our tests on 61 crystals, our DFT code and VASP agreed within 0.05 eV on a centre and 1 point on a share nine times in ten, but another choice of orbitals often changes a share by 10 to 60% of itself, and typically moves a centre by 0.1 eV, or by 0.3 for an early metal's d and 0.7 for a metal's p."}, "notes": ["Our DFT code projects the states on free atoms' orbitals, made orthogonal by Löwdin's method, and our own script averages over energy, so counts and shares are approximate.", "A shell's centre is the mean energy of the middle 80% of its filled states, over all its element's atoms, and its marks are the means around their 10% and 90% points. Its count includes its share of the bonds, so a formally empty shell has one too.", "Energies are from the Fermi level, and states are counted down to −12 eV. A shell may have gaps between its marks, so its centre is a mean and needn't be a level. Weight in a distant band can pull a mark far out, and the centre too.", "Densities of states are of both spins, and are converged to about 5%, except beside narrow peaks and in dips. Those at the Fermi level are averaged over about 0.1 eV, so beside a steep edge they take in its tail.", "The rest of the states lies in shells that aren't named, such as most elements' outer s, or in no orbital, as between the atoms. Most metals' empty p shells aren't projected on, so their neighbours' counts and shares take in part of that weight.", "These states are calculated without spin–orbit coupling, which would split Pt 5d.", "The remaining notes are on the crystal's structure and ground state.", "The magnetic orders were compared without spin–orbit coupling, which is strong on Rh, and can change which is lowest.", "r²SCAN can give a metal moments that are too large, or that the real one lacks, and can choose the wrong order."], "values": {"filled_shells": {"Rh 4d": {"electrons_per_atom": 8.2, "centre_eV": -2.85, "lower_mark_eV": -5.8, "upper_mark_eV": -0.5}, "Pt 5d": {"electrons_per_atom": 8.9, "centre_eV": -3.61, "lower_mark_eV": -6.0, "upper_mark_eV": -0.8}, "Cu 3d": {"electrons_per_atom": 9.7, "centre_eV": -2.46, "lower_mark_eV": -4.3, "upper_mark_eV": -1.1}}, "states_at_the_fermi_level_per_eV_per_atom": 1.12, "mean_states_per_eV_per_atom_in_ranges_from_the_fermi_level": {"−1.5 to 0 eV": 1.3, "−0.3 to 0 eV": 1.24, "0 to 0.3 eV": 1.12, "0 to 1.5 eV": 0.66}, "shares_at_the_fermi_level_percent": {"Rh 4d": 46, "Pt 5d": 43, "Cu 3d": 5, "the rest": 6}, "states_at_the_fermi_level_per_eV_per_atom_of_its_element": {"Rh 4d": 1.55, "Pt 5d": 0.98, "Cu 3d": 0.33}}, "structure": {"cell": {"a": 2.737, "c": 11.382}, "sites": [["Rh", "2g", 0, 0, 0.17], ["Pt", "1c", 0.5, 0.5, 0], ["Pt", "2h", 0.5, 0.5, 0.3405], ["Cu", "1b", 0, 0, 0.5]], "relaxed_in": "r²SCAN", "starting_structure": "a calculated one from the Alexandria database"}, "ground_state": {"method": "r²SCAN", "program": "our DFT code", "energy_above_hull_meV_per_atom": 28, "magnetic_order": "antiferromagnetic"}, "notes_on_the_results": {"notes": ["Within 1.5 eV of the Fermi level the density of states, per eV and atom and averaged over about 0.1 eV, is highest (1.54) at −1.45 eV. Within 1.5 eV of the Fermi level it is lowest (0.26) at the upper end of that range."]}, "run_times": {"this_property": ["Our DFT code, r²SCAN single point with density of states, 2 runs (6 atoms, 3,456-point k-mesh for the density of states, spin-polarised): 43 s (507 k-points) and 83 s (2,000 k-points) on 16 vCPUs (AMD EPYC)."]}}